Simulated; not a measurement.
{"formula": "SrAu3Ge", "space_group": "P4/nmm", "property": "electron–phonon coupling and superconductivity", "method": {"name": "Harmonic phonons and their coupling to the electrons by linear response in r²SCAN, without spin–orbit coupling, and then the isotropic Eliashberg equations, with an assumed μ* of 0.13, the conventional value (arXiv:cond-mat/9604124), which we take at the phonons' root mean square energy", "program": "dft", "known_error": "In our tests on 39 superconductors it gave 0.3 to 5.5 times the measured transition temperature, and typically 1.3 times, on 20 its λ was typically 1.5 times the value inferred from experiment, and a few metals that hardly superconduct, or don't, got transitions of up to 12 K."}, "notes": ["The mesh of phonons stands for a supercell 13 Å wide. The electrons' smearing of 0.4 eV, with which the phonons were calculated, can hide a weak charge-density wave. For the sums over the Fermi surface, the phonons and their coupling were interpolated onto a much denser mesh.", "Our own script gets the gap at 0 K, which is Δ and not 2Δ, from the isotropic transition by Mitrović's fit, the coherence length from that gap, and the penetration depth from λ and the plasma energy, as means over directions for a crystal without defects."], "caution": "Some of these results are doubtful; see the notes after them.", "values": {"electron_phonon_coupling_lambda": 1.33, "lambda_by_the_element_that_moves": {"Sr": 0.1, "Au": 1.13, "Ge": 0.1}, "three_lowest_branches_share_of_lambda_percent": 47, "most_strongly_coupled_share_of_the_zone_that_gives_half_of_lambda_percent": 44, "superconducting_temperature_K": 4.1, "superconducting_temperature_at_other_mu_star_K": {"0.10": 4.8, "0.16": 3.5}, "superconducting_temperature_anisotropic_K": 4.2, "superconducting_temperature_by_mcmillans_formula_K": 4.2, "superconducting_temperature_by_allen_and_dynes_formula_K": 4.6, "superconducting_gap_meV": 0.74, "gap_spread_percent": 29, "london_penetration_depth_nm": 57, "coherence_length_nm": 90, "sommerfeld_coefficient_with_phonon_enhancement_mJ_per_K2_per_mol_of_formula_units": 12, "states_of_both_spins_at_fermi_level_per_eV_per_atom": 0.43, "plasma_energy_eV": 5.2, "root_mean_square_fermi_speed_1e6_m_per_s": 0.73, "coupling_weighted_logarithmic_mean_phonon_energy_meV": 4.0, "coupling_weighted_root_mean_square_phonon_energy_meV": 7.4, "lambda_times_mean_square_phonon_energy_meV2": 74, "phonon_energy_below_which_half_of_lambda_lies_meV": 3.2, "highest_phonon_energy_meV": 28}, "structure": {"origin_choice": 2, "cell": {"a": 6.306, "c": 5.568}, "sites": [["Sr", "2a", 0.75, 0.25, 0], ["Au", "2c", 0.25, 0.25, 0.1756], ["Au", "4e", 0, 0, 0.5], ["Ge", "2c", 0.25, 0.25, 0.7309]], "relaxed_in": "r²SCAN", "starting_structure": "a measured one from the Crystallography Open Database"}, "ground_state": {"method": "r²SCAN", "program": "dft", "energy_above_hull_meV_per_atom": 0, "magnetic_order": "none"}, "notes_on_the_results": {"notes": ["A separate calculation in PBEsol, with spin–orbit coupling, found an imaginary harmonic phonon, of 1.4i meV. That instability is slight enough to be an error of the meshes or the functional, but it makes these values less sure.", "Phonons under 3.2 meV give half of λ. Phonons this soft may be real, or too soft. In our test, r²SCAN gave Cd such phonons, and over twice its measured λ.", "The anisotropic transition temperature is from equations that let the gap vary over the Fermi surface, and follow the density of states away from the Fermi level. At a quarter of that temperature, the middle 90% of the states at the Fermi level have gaps of 0.68 to 0.90 meV, a spread of 29% of their mean.", "With an eighth of the points on the mesh for the Fermi surface, λ comes out 1% higher, and the transition within 0.1 K. The full mesh's density of states is within 3% of the converged one. The phonons' own mesh wasn't refined. At q = (0.5, 0, 0) and q = (0.5, 0, 0.5) in the reciprocal axes of the cell that is given, where a distortion would double the primitive cell, the phonons are merely interpolated, so an instability there could be missed.", "Its λ is over 1.3, and one so large is often overstated. In our test, three compounds with one got about two to four times the λ that measurements give. Spin–orbit coupling is left out, which may matter with Au."]}, "run_times": {"this_property": ["r²SCAN single point, 2 runs (10 atoms): 7 s (48 k-points) and 17 s (384 k-points) on 4 vCPUs (AMD EPYC).", "r²SCAN relaxation (10 atoms, 180 k-points, 2 steps): 7 s on 16 vCPUs (AMD EPYC).", "r²SCAN DFPT electron–phonon coupling with its ground state, Boltzmann resistivity and Eliashberg equations (10 atoms, 216 k-points, 8-point q-mesh, 4,096-point fine k- and q-mesh): 40 min on 60 vCPUs (Intel Xeon).", "Together these used 40 vCPU-hours."]}}